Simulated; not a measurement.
{"material": "Cr(110) on PbF₂(111) (fluorite structure)", "family": "metal films on oxides and halides", "design": {"metal": "Cr(110)", "substrate": "PbF2(111)"}, "interface": "Cr(110) on PbF₂(111) (fluorite structure)", "metal_structure": "bcc", "model": "A clean film on a clean face, at 0 K. It is strained to a common cell with at least six of its atoms to a layer, and never to a smaller one or a multiple of that, even where the two lattices match, so it usually meets the face at many different sites. The work of adhesion is the work to part them, or twice the metal's surface energy if that is less. The contact angle follows from it by the Young–Dupré equation.", "method": "r²SCAN+rVV10 with PAW at 450 eV, in our DFT code. The learned potential PET-MAD searched for the face's reconstruction and the film's placing, and DFT relaxed the lowest that it found, with the ceramic's lower half held and the film's outer layers rigid. There is no dipole correction. Each material's crystal and surface energy, and an insulator's band edges, were calculated once beforehand, and aren't among this design's timed runs.", "check_against_measurements": {"summary": "The work of adhesion was compared with published wetting, mostly read at second hand (Harding 1970, Ogino 1973, Li 1992, Gladkikh 2015, and others). Nearly all is of liquid drops, whose works were divided by 0.78, the median ratio of the liquids' measured tensions to the calculated surface energies. On 46 pairs, changes were 0.73 J/m² off, against 0.84 for predicting none, but changes of substrate alone were no better than predicting none, and Fe, Co and Ni on silica came out about 1 J/m² too low. So the least change is supported only for a change of metal. A single contact angle, fitted to all pairs, does better, at 0.60. Pairs that reacted in the laboratory were left out, though some are allowed here, such as Ti on MgO. The angle was not scored, and the height and the barrier are unchecked. Three pairs that were found later, on Y₂O₃ and BaTiO₃, were missed by 0.4 to 0.6 J/m², and leave those figures nearly as they are. Only 16 of the listed crystals were compared, so the rest are unchecked, as are films of Sb, Bi and compounds.", "properties": {"work of adhesion": {"bar": "missed, with an error in a change of 0.73 J/m² where at most 0.45 was allowed, and 73% of signs right where 80% were needed", "least_change_taken_as_resolved": "0.8 J/m²"}}, "failed": {"a work of adhesion's change between two substrates": "an error in a change of 0.68 J/m², against a bar of 0.45 and 0.60 for predicting no change"}}, "warnings": ["This method makes chromium far too magnetic, with 2.4 to 2.8 μB inside test films and a lattice constant of 2.945 Å in our DFT code, and 2.7 μB and 2.950 Å for the crystal in VASP, against a measured 0.62 μB and 2.884 Å (as quoted by Harris-Lee et al. 2021, arXiv:2103.02532). Held nonmagnetic, in cells of other strains, its surface energy was a quarter higher, and its work to part about 0.1 J/m² higher on three oxides and 1.0 higher on one nitride. So its values needn't be real chromium's.", "The pair was screened for reactions by a potential with no spin, which can miss this metal's.", "There is no spin–orbit coupling, which weakens the bonds of metallic bismuth, and lowers the conduction edge of a compound of lead or bismuth."], "work_of_adhesion_J_per_m2": 1.26, "work_to_part_J_per_m2": 1.26, "work_to_part_before_sides_relax_J_per_m2": 2.84, "work_to_part_by_PET_MAD_J_per_m2": 1.26, "given_back_as_sides_relax_J_per_m2": {"film": 0.08, "ceramic": 1.5}, "contact_angle_degrees": 127, "metal_surface_energy_J_per_m2": 3.13, "ceramic_surface_energy_mean_of_both_faces_J_per_m2": 0.38, "first_layer_above_highest_ceramic_atom_angstrom": 1.58, "first_layer_to_nearest_ceramic_atom": {"Cr–F": {"least_angstrom": 1.98, "mean_angstrom": 2.41, "film_atoms": 20, "film_atoms_near_the_least": 13, "near_means_within_angstrom": 0.35}, "Cr–Pb": {"least_angstrom": 2.68, "mean_angstrom": 3.36, "film_atoms": 20, "film_atoms_near_the_least": 3, "near_means_within_angstrom": 0.35}}, "in_the_top_angstrom_of_a_cell_of_the_bare_face": "1 F and 1 Pb", "area_angstrom2": 120.2, "film_principal_strains": [0.0423, -0.0598], "angle_as_laid_between_film_shortest_in_plane_bond_and_face_shortest_repeat_degrees": 4.0, "k_mesh": [3, 2, 1], "electron_barrier_with_HSE06_edges_eV": 2.29, "ceramic_HSE06_gap_on_its_mesh_eV": 5.75, "barrier_range_over_the_middle_atoms_eV": 1.15, "barrier_definition": "The bulk's HSE06 conduction edge, lined up on the electrostatic potential at the slab's middle atoms, less the slab's r²SCAN+rVV10 Fermi level. The range is the span of those atoms' line-ups. That span is between single sites of a thin, relaxed slab, and isn't the mean's error. In 173 test designs the innermost atoms alone moved the mean by at most about 0.25 eV.", "bulk_HSE06_and_r2SCAN_edges_seconds_on_16_CPUs": 18, "crystals": ["PbF₂ is indexed in Fm-3m, with a = 5.891 Å, as DFT relaxed it. It started from the Crystallography Open Database's entry 9014557, which PET-MAD relaxed first."], "structure_relaxed_by_PET_MAD": {"cell_angstrom": [[-4.165, 7.215, 0.0], [-10.413, -10.822, 0.0], [0.0, 0.0, 27.683]], "elements": ["F", "F", "F", "F", "F", "F", "F", "F", "Pb", "Pb", "Pb", "Pb", "Pb", "Pb", "Pb", "Pb", "F", "F", "F", "F", "F", "F", "F", "F", "F", "F", "F", "F", "F", "F", "F", "F", "Pb", "Pb", "Pb", "Pb", "Pb", "Pb", "Pb", "Pb", "F", "F", "F", "F", "F", "F", "F", "F", "F", "F", "F", "F", "F", "F", "F", "F", "Pb", "Pb", "Pb", "Pb", "Pb", "Pb", "Pb", "Pb", "F", "F", "F", "F", "F", "F", "F", "F", "Cr", "Cr", "Cr", "Cr", "Cr", "Cr", "Cr", "Cr", "Cr", "Cr", "Cr", "Cr", "Cr", "Cr", "Cr", "Cr", "Cr", "Cr", "Cr", "Cr", "Cr", "Cr", "Cr", "Cr", "Cr", "Cr", "Cr", "Cr", "Cr", "Cr", "Cr", "Cr", "Cr", "Cr", "Cr", "Cr", "Cr", "Cr", "Cr", "Cr", "Cr", "Cr", "Cr", "Cr", "Cr", "Cr", "Cr", "Cr", "Cr", "Cr", "Cr", "Cr", "Cr", "Cr", "Cr", "Cr", "Cr", "Cr", "Cr", "Cr", "Cr", "Cr", "Cr", "Cr", "Cr", "Cr", "Cr", "Cr", "Cr", "Cr", "Cr", "Cr", "Cr", "Cr", "Cr", "Cr", "Cr", "Cr", "Cr", "Cr"], "positions_angstrom": [[-6.25, -1.204, 5.5], [-4.167, 2.404, 5.5], [-12.498, -4.811, 5.5], [-8.332, 2.404, 5.5], [-2.084, -1.204, 5.5], [-10.415, -8.418, 5.5], [-8.332, -4.811, 5.5], [-10.415, -1.204, 5.5], [-8.335, -2.408, 6.155], [-6.252, 1.2, 6.155], [-4.17, 4.807, 6.155], [-6.252, -6.015, 6.155], [-4.17, -2.408, 6.155], [-2.087, 1.2, 6.155], [-10.418, -6.015, 6.155], [-12.5, -2.408, 6.155], [-10.415, -3.608, 7.05], [-8.332, -0.001, 7.05], [-6.249, 3.606, 7.05], [-8.332, -7.216, 7.05], [-6.249, -3.608, 7.05], [-4.167, -0.001, 7.05], [-2.084, 3.606, 7.05], [-0.001, -0.001, 7.05], [-8.333, -2.406, 8.611], [-6.25, 1.201, 8.611], [-4.167, 4.808, 8.611], [-6.25, -6.014, 8.611], [-4.167, -2.406, 8.611], [-2.085, 1.201, 8.611], [-10.416, -6.014, 8.611], [-12.498, -2.406, 8.611], [-10.413, -3.607, 9.525], [-8.331, 0.0, 9.525], [-6.248, 3.607, 9.525], [-8.331, -7.215, 9.525], [-6.248, -3.607, 9.525], [-4.165, 0.0, 9.525], [-2.083, 3.607, 9.525], [0.0, 0.0, 9.525], [-6.257, -1.2, 10.133], [-4.17, 2.306, 10.52], [-12.449, -4.799, 10.198], [-8.319, 2.441, 10.282], [-2.085, -1.258, 10.485], [-10.404, -8.39, 10.169], [-8.376, -4.878, 10.518], [-10.406, -1.142, 10.501], [-10.059, -3.333, 12.232], [-8.425, 0.309, 12.288], [-6.174, 3.481, 12.15], [-8.199, -7.168, 12.432], [-6.392, -3.627, 12.212], [-4.053, -0.221, 12.32], [-2.695, 3.737, 12.654], [-0.127, -0.105, 12.366], [-6.174, -1.146, 13.754], [-4.273, 2.154, 13.078], [-12.692, -4.872, 13.541], [-8.404, 2.611, 12.692], [-2.033, -1.262, 12.956], [-10.438, -8.498, 13.614], [-8.379, -4.799, 12.999], [-10.313, -1.073, 12.932], [-8.855, -2.533, 14.639], [-7.095, 1.861, 14.62], [-5.195, 4.055, 14.695], [-5.678, -5.211, 14.622], [-3.619, -2.892, 14.587], [-2.132, 0.938, 14.149], [-10.432, -5.847, 13.997], [-11.455, -2.558, 14.624], [-7.436, 3.108, 16.264], [-8.6, 7.801, 16.275], [-9.6, 0.774, 16.232], [-10.487, 5.629, 16.385], [-11.852, -1.261, 16.18], [-12.511, 3.496, 16.216], [-13.843, -3.344, 16.267], [-14.789, 1.323, 16.023], [-15.674, -5.369, 16.2], [-16.811, -0.717, 16.25], [-8.169, 5.42, 16.204], [-4.654, 2.936, 16.269], [-10.29, 3.274, 16.186], [-6.771, 0.73, 16.212], [-12.264, 1.109, 16.337], [-8.992, -1.248, 16.24], [-14.193, -1.064, 16.335], [-11.16, -3.658, 16.287], [-16.18, -3.249, 16.059], [-13.099, -5.708, 16.337], [-8.997, 4.352, 18.132], [-5.882, 1.861, 18.132], [-11.084, 2.216, 18.135], [-7.978, -0.296, 18.124], [-13.193, 0.099, 18.156], [-10.069, -2.467, 18.09], [-15.308, -2.131, 18.15], [-12.114, -4.635, 18.116], [-6.938, 6.52, 18.067], [-14.27, -6.839, 18.149], [-6.441, 4.167, 18.064], [-17.828, -1.948, 18.141], [-8.478, 2.054, 18.049], [-9.51, 6.742, 18.213], [-10.594, -0.146, 18.101], [-11.663, 4.53, 18.165], [-12.632, -2.276, 18.143], [-13.715, 2.416, 18.123], [-14.776, -4.458, 18.136], [-15.79, 0.218, 18.149], [-7.462, 3.109, 20.101], [-8.503, 7.799, 20.101], [-9.544, 0.945, 20.101], [-10.586, 5.634, 20.101], [-11.627, -1.22, 20.101], [-12.668, 3.47, 20.101], [-13.71, -3.384, 20.101], [-14.751, 1.306, 20.101], [-15.793, -5.548, 20.101], [-16.834, -0.859, 20.101], [-7.982, 5.454, 20.101], [-4.858, 2.929, 20.101], [-10.065, 3.29, 20.101], [-6.941, 0.764, 20.101], [-12.148, 1.125, 20.101], [-9.024, -1.4, 20.101], [-14.23, -1.039, 20.101], [-11.106, -3.564, 20.101], [-16.313, -3.204, 20.101], [-13.189, -5.729, 20.101], [-9.024, 4.372, 22.183], [-5.9, 1.847, 22.183], [-11.106, 2.207, 22.183], [-7.982, -0.318, 22.183], [-13.189, 0.043, 22.183], [-10.065, -2.482, 22.183], [-15.272, -2.121, 22.183], [-12.148, -4.647, 22.183], [-6.941, 6.536, 22.183], [-14.231, -6.811, 22.183], [-6.42, 4.191, 22.183], [-17.875, -1.941, 22.183], [-8.503, 2.027, 22.183], [-9.544, 6.716, 22.183], [-10.586, -0.137, 22.183], [-11.627, 4.552, 22.183], [-12.668, -2.302, 22.183], [-13.71, 2.388, 22.183], [-14.751, -4.466, 22.183], [-15.792, 0.223, 22.183]]}, "structure_relaxed_by_DFT": {"cell_angstrom": [[-4.165, 7.215, 0.0], [-10.413, -10.822, 0.0], [0.0, 0.0, 27.683]], "elements": ["F", "F", "F", "F", "F", "F", "F", "F", "Pb", "Pb", "Pb", "Pb", "Pb", "Pb", "Pb", "Pb", "F", "F", "F", "F", "F", "F", "F", "F", "F", "F", "F", "F", "F", "F", "F", "F", "Pb", "Pb", "Pb", "Pb", "Pb", "Pb", "Pb", "Pb", "F", "F", "F", "F", "F", "F", "F", "F", "F", "F", "F", "F", "F", "F", "F", "F", "Pb", "Pb", "Pb", "Pb", "Pb", "Pb", "Pb", "Pb", "F", "F", "F", "F", "F", "F", "F", "F", "Cr", "Cr", "Cr", "Cr", "Cr", "Cr", "Cr", "Cr", "Cr", "Cr", "Cr", "Cr", "Cr", "Cr", "Cr", "Cr", "Cr", "Cr", "Cr", "Cr", "Cr", "Cr", "Cr", "Cr", "Cr", "Cr", "Cr", "Cr", "Cr", "Cr", "Cr", "Cr", "Cr", "Cr", "Cr", "Cr", "Cr", "Cr", "Cr", "Cr", "Cr", "Cr", "Cr", "Cr", "Cr", "Cr", "Cr", "Cr", "Cr", "Cr", "Cr", "Cr", "Cr", "Cr", "Cr", "Cr", "Cr", "Cr", "Cr", "Cr", "Cr", "Cr", "Cr", "Cr", "Cr", "Cr", "Cr", "Cr", "Cr", "Cr", "Cr", "Cr", "Cr", "Cr", "Cr", "Cr", "Cr", "Cr", "Cr", "Cr"], "positions_angstrom": [[-6.25, -1.204, 5.5], [-4.167, 2.404, 5.5], [-12.498, -4.811, 5.5], [-8.332, 2.404, 5.5], [-2.084, -1.204, 5.5], [-10.415, -8.418, 5.5], [-8.332, -4.811, 5.5], [-10.415, -1.204, 5.5], [-8.335, -2.408, 6.155], [-6.252, 1.2, 6.155], [-4.17, 4.807, 6.155], [-6.252, -6.015, 6.155], [-4.17, -2.408, 6.155], [-2.087, 1.2, 6.155], [-10.418, -6.015, 6.155], [-12.5, -2.408, 6.155], [-10.415, -3.608, 7.05], [-8.332, -0.001, 7.05], [-6.249, 3.606, 7.05], [-8.332, -7.216, 7.05], [-6.249, -3.608, 7.05], [-4.167, -0.001, 7.05], [-2.084, 3.606, 7.05], [-0.001, -0.001, 7.05], [-8.333, -2.406, 8.611], [-6.25, 1.201, 8.611], [-4.167, 4.808, 8.611], [-6.25, -6.014, 8.611], [-4.167, -2.406, 8.611], [-2.085, 1.201, 8.611], [-10.416, -6.014, 8.611], [-12.498, -2.406, 8.611], [-10.413, -3.607, 9.525], [-8.331, 0.0, 9.525], [-6.248, 3.607, 9.525], [-8.331, -7.215, 9.525], [-6.248, -3.607, 9.525], [-4.165, 0.0, 9.525], [-2.083, 3.607, 9.525], [0.0, 0.0, 9.525], [-6.254, -1.201, 10.115], [-4.172, 2.321, 10.443], [-12.461, -4.804, 10.158], [-8.318, 2.436, 10.188], [-2.063, -1.26, 10.437], [-10.407, -8.396, 10.149], [-8.384, -4.88, 10.458], [-10.409, -1.158, 10.444], [-10.071, -3.356, 12.128], [-8.452, 0.385, 12.173], [-6.164, 3.49, 12.052], [-8.166, -7.168, 12.292], [-6.43, -3.62, 12.1], [-3.958, -0.195, 12.156], [-2.663, 3.762, 12.492], [-0.08, -0.096, 12.236], [-6.092, -1.044, 13.718], [-4.25, 2.161, 13.038], [-12.661, -4.852, 13.332], [-8.403, 2.684, 12.59], [-2.006, -1.255, 12.886], [-10.418, -8.46, 13.507], [-8.367, -4.792, 12.946], [-10.278, -1.075, 12.859], [-8.847, -2.578, 14.48], [-7.114, 1.87, 14.501], [-5.196, 4.031, 14.543], [-5.693, -5.152, 14.48], [-3.633, -2.858, 14.478], [-2.086, 0.978, 13.981], [-10.462, -5.834, 13.854], [-11.497, -2.532, 14.487], [-7.457, 3.12, 16.119], [-8.538, 7.777, 16.14], [-9.56, 0.894, 16.117], [-10.612, 5.63, 16.322], [-11.779, -1.24, 16.063], [-12.645, 3.475, 16.123], [-13.781, -3.389, 16.126], [-14.756, 1.297, 15.87], [-15.829, -5.512, 16.137], [-16.785, -0.803, 16.11], [-8.123, 5.469, 16.084], [-4.737, 2.924, 16.161], [-10.19, 3.295, 16.101], [-6.883, 0.732, 16.112], [-12.198, 1.121, 16.184], [-9.046, -1.373, 16.131], [-14.27, -1.04, 16.244], [-11.091, -3.592, 16.179], [-16.333, -3.199, 15.945], [-13.168, -5.697, 16.175], [-9.023, 4.36, 18.242], [-5.922, 1.858, 18.224], [-11.132, 2.204, 18.233], [-8.021, -0.311, 18.253], [-13.207, 0.054, 18.235], [-10.09, -2.478, 18.229], [-15.302, -2.124, 18.245], [-12.152, -4.656, 18.224], [-6.956, 6.547, 18.214], [-14.242, -6.809, 18.241], [-6.444, 4.206, 18.215], [-17.879, -1.947, 18.231], [-8.516, 2.027, 18.208], [-9.556, 6.723, 18.265], [-10.599, -0.145, 18.221], [-11.65, 4.546, 18.262], [-12.688, -2.305, 18.251], [-13.742, 2.384, 18.229], [-14.795, -4.453, 18.223], [-15.807, 0.231, 18.248], [-7.48, 3.111, 20.348], [-8.521, 7.801, 20.348], [-9.562, 0.947, 20.348], [-10.604, 5.636, 20.348], [-11.645, -1.218, 20.348], [-12.686, 3.472, 20.348], [-13.728, -3.382, 20.348], [-14.769, 1.308, 20.348], [-15.811, -5.546, 20.348], [-16.852, -0.857, 20.348], [-8.001, 5.456, 20.348], [-4.876, 2.931, 20.348], [-10.083, 3.292, 20.348], [-6.959, 0.766, 20.348], [-12.166, 1.127, 20.348], [-9.042, -1.398, 20.348], [-14.248, -1.037, 20.348], [-11.124, -3.562, 20.348], [-16.331, -3.202, 20.348], [-13.207, -5.727, 20.348], [-9.042, 4.374, 22.43], [-5.918, 1.849, 22.43], [-11.124, 2.209, 22.43], [-8.001, -0.316, 22.43], [-13.207, 0.045, 22.43], [-10.083, -2.48, 22.43], [-15.29, -2.119, 22.43], [-12.166, -4.645, 22.43], [-6.959, 6.538, 22.43], [-14.249, -6.809, 22.43], [-6.438, 4.193, 22.43], [-17.893, -1.939, 22.43], [-8.521, 2.029, 22.43], [-9.562, 6.718, 22.43], [-10.604, -0.135, 22.43], [-11.645, 4.554, 22.43], [-12.686, -2.3, 22.43], [-13.728, 2.39, 22.43], [-14.769, -4.464, 22.43], [-15.81, 0.225, 22.43]]}, "notes_on_the_results": {"warnings": ["The ceramic's top, from which the height is taken, is at its highest F, and 0.99 Å above the bare face's. Of the atoms in its outer 1 Å, 8 of 8 F have risen by 0.30 to 0.99 Å, 4 of 8 Pb have risen by 0.15 to 0.83 Å and 1 of 8 Pb has sunk by 0.30 Å. The rest have kept their heights within 0.1 Å.", "The ceramic itself would cleave for less than the work of adhesion, at 0.75 J/m²."]}, "run_times": ["search of a film's placings with PET-MAD (152 atoms): 180 s on 16 vCPUs (AMD EPYC).", "r²SCAN+rVV10 relaxation of a slab in our DFT code (152 atoms): 946 s on 60 vCPUs (AMD EPYC).", "r²SCAN+rVV10 relaxation of a slab in our DFT code, 6 runs (72 to 80 atoms): 26 to 1,094 s each on 16 vCPUs (AMD EPYC, Intel Xeon).", "r²SCAN+rVV10 levels of a slab in our DFT code (152 atoms): 134 s on 60 vCPUs (Intel Xeon)."]}